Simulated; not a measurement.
{"formula": "ZrRhPt6", "space_group": "P4/mmm", "property": "electric field gradients and quadrupole couplings", "method": {"name": "r²SCAN", "program": "dft", "known_error": "These runs use the DFT code's usual PAW data, as the ground state did."}, "notes": ["The gradients are for atoms at rest. Vzz is the tensor's principal value of largest size. A coupling is the size of eQVzz/h, for the isotope's tabulated quadrupole moment Q (Stone, IAEA, INDC(NDS)-0833, 2021). A site's number counts its element's sites in the structure's order.", "Spin–orbit coupling is left out, which can move the gradients at and beside Pt. In our tests it moved some heavy elements' by next to nothing, and Bi's in Bi₂Se₃ by over half.", "The gradients are those of the magnetic state, whose order, uneven filling of the orbitals or slight distortion can give a site a gradient or an asymmetry that the structure's symmetry forbids. Where it makes a site's atoms differ, the largest is given. An NQR line leaves out the hyperfine field of that order, which would split it.", "The remaining notes are on the crystal's structure and ground state.", "The magnetic orders were compared without spin–orbit coupling, which is strong on Rh, and can change which is lowest.", "r²SCAN can give a metal moments that are too large, or that the real one lacks, and can choose the wrong order."], "caution": "Some of these results are doubtful; see the notes after them.", "structure": {"cell": {"a": 5.604, "c": 3.993}, "sites": [["Zr", "1a", 0, 0, 0], ["Rh", "1c", 0.5, 0.5, 0], ["Pt", "2f", 0, 0.5, 0], ["Pt", "4k", 0.2527, 0.2527, 0.5]], "relaxed_in": "r²SCAN", "starting_structure": "a calculated one from the Alexandria database"}, "values": {"sites": {"Zr": {"Vzz_1e21_V_per_m2": -1.88, "asymmetry": 0.0, "isotope": "91Zr", "quadrupole_coupling_size_MHz": 8.01, "highest_NQR_line_MHz": 2.4}, "Rh": {"Vzz_1e21_V_per_m2": 2.2, "asymmetry": 0.0}, "Pt1": {"Vzz_1e21_V_per_m2": 13.1, "asymmetry": 0.25, "Vzz_axis": "at right angles to c (towards a neighbouring Zr)"}, "Pt2": {"Vzz_1e21_V_per_m2": 2.16, "asymmetry": 0.67, "Vzz_axis": "at right angles to c"}}}, "ground_state": {"method": "r²SCAN", "program": "dft", "energy_above_hull_meV_per_atom": 58, "magnetic_order": "ferromagnetic"}, "notes_on_the_results": {"notes": ["By Löwdin's projections in the DFT code, Pt1's d orbitals hold 8.95 electrons, and dxy + dx²−y² − (dxz + dyz)/2 − dz² is 0.00, with z along the axis of Vzz; Pt2's d orbitals hold 8.96 electrons, and dxy + dx²−y² − (dxz + dyz)/2 − dz² is −0.01, with z along the axis of Vzz. These counts move charge from anions to cations, so they compare only between sites with like neighbours, and to about 0.03 electron. A positive imbalance makes Vzz more positive, but uneven p orbitals, which aren't counted, often outweigh it.", "The gradient at Pt1 and Pt2 is what is left of large parts that cancel.", "At Zr and Rh, a coarser mesh of k-points may change the gradient by up to a quarter, or by 0.04 × 10²¹ V/m² where it is small.", "We haven't compared a gradient at Pt1 and Pt2 with measurement, so the known error doesn't cover it."]}, "run_times": {"this_property": ["r²SCAN single point with electric field gradients (8 atoms, 3,146 k-points, spin-polarised): 30 s on 16 vCPUs (Intel Xeon).", "r²SCAN single point with electric field gradients on a coarser k-mesh as a check (8 atoms, 1,408 k-points, spin-polarised): 2.5 min on 4 vCPUs (Intel Xeon).", "r²SCAN single point (8 atoms, 784 k-points, spin-polarised): 2.4 min on 4 vCPUs (Intel Xeon).", "Together these used 27 vCPU-minutes."]}}